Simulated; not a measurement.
{"formula": "In2Se2S", "space_group": "I4_1md", "property": "Seebeck coefficient against doping and temperature", "of": {"carriers": "holes"}, "method": {"name": "Boltzmann equation at a constant relaxation time, on r²SCAN's bands with spin–orbit coupling and without rVV10", "program": "The DFT code and BoltzTraP2 26.3.1"}, "notes": ["BoltzTraP2 interpolated the bands from 110 k-points that symmetry leaves distinct, and misses further points near the edges by about 1 meV.", "Each mass is that of one parabolic band with as many holes and the same conductivity or Seebeck coefficient.", "The values without an axis are for grains of all orientations side by side.", "While one sign of carrier conducts, the coefficient depends on how the relaxation time changes with energy, and not on its length. The second set of values has scattering in proportion to the density of states, which in doped crystals missed measurements by more, nearly always falling short, and sometimes had the wrong sign.", "Doping only moves the Fermi level in the static crystal's bands, which is crude at 10²¹ per cm³. Phonon drag and polarons are left out, and whether the crystal can be so doped or so heated isn't calculated.", "The remaining notes are on the crystal's structure and ground state.", "The gap in r²SCAN+rVV10 is typically 20 to 30% too narrow, by our tests."], "caution": "Some of these results are doubtful; see the notes after them.", "structure": {"cell": {"a": 7.421, "c": 11.952}, "sites": [["In", "8b", 0, 0.2388, 0], ["Se", "8b", 0, 0.24, 0.2171], ["S", "4a", 0, 0, 0.6297]], "relaxed_in": "r²SCAN+rVV10", "starting_structure": "a calculated one from the Alexandria database"}, "values": {"net_doping_per_cm3": [1e+18, 1e+19, 1e+20, 1e+21], "seebeck_coefficient_microvolt_per_K": {"300 K": [519, 329, 178, 75], "600 K": [669, 472, 284, 119], "900 K": [725, 527, 331, 143]}, "seebeck_coefficient_with_scattering_by_density_of_states_microvolt_per_K": {"300 K": [402, 212, 78, 44], "600 K": [548, 352, 177, 79], "900 K": [634, 436, 248, 105]}, "seebeck_coefficient_by_axis_microvolt_per_K": {"a": {"300 K": [520, 330, 181, 78], "600 K": [673, 476, 288, 121], "900 K": [728, 530, 334, 145]}, "c": {"300 K": [510, 317, 149, 13], "600 K": [610, 412, 220, 50], "900 K": [660, 462, 266, 88]}}, "conductivity_over_relaxation_time_1e18_per_ohm_m_s": {"300 K": [0.032, 0.31, 2.8, 26], "600 K": [0.027, 0.27, 2.7, 25], "900 K": [0.025, 0.25, 2.5, 23]}, "conductivity_over_relaxation_time_by_axis_1e18_per_ohm_m_s": {"a": {"300 K": [0.044, 0.43, 3.9, 38], "600 K": [0.038, 0.38, 3.8, 36], "900 K": [0.036, 0.36, 3.5, 33]}, "c": {"300 K": [0.0084, 0.083, 0.72, 3.1], "600 K": [0.0054, 0.054, 0.49, 2.5], "900 K": [0.0036, 0.036, 0.34, 2.1]}}, "fermi_level_below_the_valence_band_top_eV": {"300 K": [-0.08, -0.02, 0.06, 0.2], "600 K": [-0.24, -0.12, 0.0, 0.18], "900 K": [-0.43, -0.26, -0.07, 0.15]}, "conductivity_mass_in_electron_masses": {"300 K": [0.88, 0.9, 1.0, 1.1], "600 K": [1.0, 1.0, 1.1, 1.1], "900 K": [1.1, 1.1, 1.1, 1.2]}, "seebeck_mass_in_electron_masses": {"300 K": [1.2, 1.3, 1.7, 2.6], "600 K": [1.9, 2.0, 2.1, 2.2], "900 K": [2.0, 2.0, 2.0, 1.9]}, "highest_power_factor_over_relaxation_time_1e10_W_per_m_K2_s": {"300 K": 15, "600 K": 37, "900 K": 48}, "doping_at_that_power_factor_per_cm3": {"300 K": 7e+20, "600 K": 7e+20, "900 K": 7e+20}, "seebeck_coefficient_at_that_power_factor_microvolt_per_K": {"300 K": 89, "600 K": 146, "900 K": 174}, "with_a_coefficient_of_at_least_100_microvolt_per_K": {"highest_power_factor_over_relaxation_time_1e10_W_per_m_K2_s": {"300 K": 15}, "doping_at_that_power_factor_per_cm3": {"300 K": 6e+20}, "seebeck_coefficient_at_that_power_factor_microvolt_per_K": {"300 K": 100}}, "gap_of_these_bands_eV": 1.82}, "ground_state": {"method": "r²SCAN+rVV10", "program": "dft", "energy_above_hull_meV_per_atom": 86, "magnetic_order": "none"}, "notes_on_the_results": {"notes": ["The bands have a gap of 1.82 eV, against a gap of 1.88 eV without spin–orbit coupling.", "Within 0.3 eV of their top, the valence bands have maxima at Γ (one valley) and at Γ (one valley, 0.09 eV lower).", "The highest power factor is sought among the dopings of 10¹⁷ to 10²¹ per cm³ that give the coefficient the carriers' own sign, and leave the Fermi level within 0.5 eV of the gap. At 300 K its coefficient is under 100 μV/K in size, so the carriers' own conduction of heat would leave a poor thermoelectric."], "on_the_method": {"known_error": "In our only tests with gaps over 1 eV in r²SCAN, on three oxides and TiCoSb, whose gaps reach 2.2 eV, it fell short of all 14 measured coefficients, typically by a third."}}, "run_times": {"this_property": ["r²SCAN single point, 2 runs (10 atoms): 5 s (3×3×3 k-mesh) and 13 s (5×5×5 k-mesh) on 4 vCPUs (Intel Xeon).", "r²SCAN single point with band energies, 3 runs (10 atoms, 3×3×3 k-mesh): from 9 s (bands at 8 k-points) to 32 s (bands at 42 k-points) on 4 vCPUs (Intel Xeon), summing to 53 s.", "r²SCAN+SOC single point with band energies, 3 runs (10 atoms, 3×3×3 k-mesh): from 20 s (bands at 18 k-points) to 56 s (bands at 75 k-points) on 16 vCPUs (AMD EPYC), summing to 1.8 min.", "BoltzTraP2, band interpolation and Boltzmann transport (10 atoms, 18 bands, 110 irreducible k-points): 5 s on 4 vCPUs (AMD EPYC).", "BoltzTraP2, band interpolation and search for valleys (10 atoms, 18 bands, 110 irreducible k-points): 2 s on 4 vCPUs (AMD EPYC).", "Together these used 34 vCPU-minutes."]}}